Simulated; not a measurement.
{"formula": "InSnVF6", "space_group": "P1", "property": "infrared spectrum", "method": {"name": "r²SCAN+U+rVV10 (U = 1 eV on V), from the harmonic vibrations at Γ and the Born charges, with those charges from Berry phases, and with the electronic permittivity in HSE06", "program": "dft", "known_error": "In our tests of r²SCAN on 200 measured infrared and Raman lines of 41 crystals, half of the frequencies were within 1.6% and nine in ten within 7%, soft ones worst, but no intensity was compared with a measurement; none of those tests was on a magnet."}, "notes": ["In our tests HSE06's electronic permittivity was 5% below the measured one in MnO, and 7 to 25% below PBEsol+U's in four oxides.", "By symmetry, the optical modes are 24A, seen in both Raman and infrared spectra.", "Only a few kinds of bond are examined in naming a mode's motion, so it may also stretch others.", "The lines are at their harmonic, transverse frequencies. Stability away from Γ wasn't calculated. Intensities are areas, averaged over directions and for a mole of the formula as it's written. A relative one has the largest as 100. Only the main shares of the kinetic energy are given.", "The values leave out spin–orbit coupling.", "The remaining notes are on the crystal's structure and ground state.", "In our tests on five chlorides and bromides, the gap in r²SCAN with a U was up to 1.5 eV too narrow. We have tested no fluoride, whose gap may be several eV too narrow.", "r²SCAN+U+rVV10 can choose the wrong magnetic order, or give one to a crystal that really has none."], "caution": "Some of these results are doubtful; see the notes after them.", "structure": {"cell": {"a": 4.821, "b": 5.713, "c": 5.623, "alpha": 114.36, "beta": 88.95, "gamma": 91.22}, "sites": [["In", "1a", 0, 0, 0], ["Sn", "1a", 0.4684, 0.331, 0.6518], ["V", "1a", 0.5683, 0.6702, 0.3449], ["F", "1a", 0.2888, 0.8154, 0.2246], ["F", "1a", 0.3854, 0.7736, 0.6814], ["F", "1a", 0.3785, 0.3293, 0.2545], ["F", "1a", 0.7585, 0.0163, 0.4694], ["F", "1a", 0.7595, 0.5447, 0.016], ["F", "1a", 0.808, 0.5083, 0.514]], "relaxed_in": "r²SCAN+U+rVV10 (U = 1 eV on V)", "starting_structure": "a calculated one from the Alexandria database"}, "values": {"infrared_active_lines": 24, "strongest_line_cm-1": 491, "its_intensity_km_per_mol": 499, "total_intensity_km_per_mol": 3317, "highest_polar_longitudinal_frequency_cm-1": 605, "lines": [{"frequency_cm-1": 61, "symmetry": "A", "relative_intensity": 26, "raman_active": true, "kinetic_energy": "In 59%, F 24%"}, {"frequency_cm-1": 69, "symmetry": "A", "relative_intensity": 21, "raman_active": true, "kinetic_energy": "In 66%, F 19%"}, {"frequency_cm-1": 71, "symmetry": "A", "relative_intensity": 3, "raman_active": true, "kinetic_energy": "F 58%, Sn 30%"}, {"frequency_cm-1": 78, "symmetry": "A", "relative_intensity": 8, "raman_active": true, "kinetic_energy": "F 41%, Sn 36%, In 21%"}, {"frequency_cm-1": 97, "symmetry": "A", "relative_intensity": 7, "raman_active": true, "kinetic_energy": "F 58%, Sn 20%, In 19%"}, {"frequency_cm-1": 105, "symmetry": "A", "relative_intensity": 33, "raman_active": true, "kinetic_energy": "F 50%, In 30%"}, {"frequency_cm-1": 123, "symmetry": "A", "relative_intensity": 15, "raman_active": true, "kinetic_energy": "F 83%"}, {"frequency_cm-1": 129, "symmetry": "A", "relative_intensity": 14, "raman_active": true, "kinetic_energy": "F 75%, Sn 20%"}, {"frequency_cm-1": 159, "symmetry": "A", "relative_intensity": 56, "raman_active": true, "kinetic_energy": "F 63%, Sn 28%"}, {"frequency_cm-1": 173, "symmetry": "A", "relative_intensity": 4, "raman_active": true, "kinetic_energy": "F 87%", "motion": "bends VF₆ groups"}, {"frequency_cm-1": 198, "symmetry": "A", "relative_intensity": 7, "raman_active": true, "kinetic_energy": "F 90%", "motion": "bends VF₆ groups"}, {"frequency_cm-1": 216, "symmetry": "A", "relative_intensity": 19, "raman_active": true, "kinetic_energy": "F 91%", "motion": "bends VF₆ groups"}, {"frequency_cm-1": 235, "symmetry": "A", "relative_intensity": 9, "raman_active": true, "kinetic_energy": "F 87%", "motion": "bends VF₆ groups"}, {"frequency_cm-1": 241, "symmetry": "A", "relative_intensity": 8, "raman_active": true, "kinetic_energy": "F 92%", "motion": "bends VF₆ groups"}, {"frequency_cm-1": 260, "symmetry": "A", "relative_intensity": 6, "raman_active": true, "kinetic_energy": "F 78%", "motion": "bends VF₆ groups"}, {"frequency_cm-1": 289, "symmetry": "A", "relative_intensity": 10, "raman_active": true, "kinetic_energy": "F 83%, V 16%", "motion": "bends VF₆ groups"}, {"frequency_cm-1": 302, "symmetry": "A", "relative_intensity": 39, "raman_active": true, "kinetic_energy": "F 81%, V 16%", "motion": "bends VF₆ groups"}, {"frequency_cm-1": 343, "symmetry": "A", "relative_intensity": 26, "raman_active": true, "kinetic_energy": "F 87%", "motion": "bends VF₆ groups"}, {"frequency_cm-1": 376, "symmetry": "A", "relative_intensity": 7, "raman_active": true, "kinetic_energy": "F 98%", "motion": "stretches V–F antisymmetrically"}, {"frequency_cm-1": 395, "symmetry": "A", "relative_intensity": 16, "raman_active": true, "kinetic_energy": "F 97%", "motion": "stretches V–F antisymmetrically"}, {"frequency_cm-1": 443, "symmetry": "A", "relative_intensity": 82, "raman_active": true, "kinetic_energy": "F 54%, V 46%", "motion": "stretches V–F antisymmetrically"}, {"frequency_cm-1": 491, "symmetry": "A", "relative_intensity": 100, "raman_active": true, "kinetic_energy": "F 61%, V 38%", "motion": "stretches V–F antisymmetrically"}, {"frequency_cm-1": 495, "symmetry": "A", "relative_intensity": 68, "raman_active": true, "kinetic_energy": "F 73%, V 26%", "motion": "stretches V–F"}, {"frequency_cm-1": 537, "symmetry": "A", "relative_intensity": 81, "raman_active": true, "kinetic_energy": "F 82%, V 17%", "motion": "stretches V–F"}]}, "ground_state": {"method": "r²SCAN+U+rVV10", "program": "dft", "energy_above_hull_meV_per_atom": 80, "magnetic_order": "ferromagnetic", "kind_of_order_is_decided_in_this_method": false}, "notes_on_the_results": {"notes": ["The second strongest line, at 443 cm⁻¹, is 82% as strong as the strongest, so a small error could make them change places.", "The Born charges, as means over directions and each element's atoms, are 2.00 for In, 3.12 for Sn, 3.53 for V and −1.44 for F. A line's dipole needn't follow from the mean Born charges, since their principal values run from 2.64 to 4.32 for V and from −2.58 to −0.62 for F.", "The remaining notes are on the crystal's structure and ground state.", "The crystal's relaxation moved far from the starting structure.", "The magnetic order is undecided, since the lowest states are too close to rank with confidence.", "The gap depends on the order: in r²SCAN+U+rVV10 and on the same k-points, another state, with opposed spins and no net moment, has a gap that is 0.08 eV wider."]}, "run_times": {"this_property": ["r²SCAN+U+rVV10 finite-difference Γ-point phonons with their ground state (9 atoms, 120 k-points, spin-polarised): 5.1 min on 16 vCPUs (AMD EPYC).", "r²SCAN+U+rVV10 single point with Berry-phase polarisation, 55 runs (9 atoms, 150 k-points, spin-polarised): 10 to 37 s each on 16 vCPUs, summing to 18 min.", "HSE06 single point (9 atoms, 36 k-points, spin-polarised): 1.9 min on 16 vCPUs (AMD EPYC).", "HSE06 DFPT permittivity and Born charges with their ground state (9 atoms, 36 k-points, further k-points of its own for the field's response, spin-polarised): 4.3 min on 16 vCPUs (AMD EPYC).", "Together these used 7.7 vCPU-hours."]}}